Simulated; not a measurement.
{"material": "amorphous Ti₈₅Bi₈Si₇ oxide", "family": "optical oxide films and glasses", "design": {"base": "Ti", "second": "Bi", "second_percent": 8, "third": "Si", "third_percent": 7, "fourth": null, "fourth_percent": 0}, "nominal_atomic_percent": {"Bi": 2.7, "O": 66.22, "Si": 2.36, "Ti": 28.72}, "method": "One cell of this glass, which learned potentials quenched from the melt and DFT then relaxed. One cell's values scatter about the glass's. Springs kept the hot anions from pairing. So fast a quench leaves more disorder than a real glass has, and the composition may really crystallise or unmix. VASP then calculated the cells in r²SCAN+rVV10 at one k-point, without spin. A cell counts as relaxed if no force is over 0.15 eV/Å. A learned potential proposes how the ions follow a strain or a field, and directions in which it slides are pinned. That can leave one cell's modulus a fifth too high. The moduli are Voigt's averages, an upper bound. Neighbours are counted within 1.32 times the cation's usual distance to its three nearest anions, and their means are over the cations. The mean bond length averages each kind of bond's median. The formation energy is from the elements' crystals and molecules, whose runs had their own cutoff and k-meshes, with no correction. The electrons' responses are plain r²SCAN's. The spectrum is of independent electrons on a finer mesh, with the empty bands raised by HSE06's shift. Tauc's line is fitted where α is 30,000 to 200,000 per cm, and no gap is given where it ends well below the cells' lowest transitions. The index is at 633 nm, from ε∞ in a finite field, with that spectrum's dispersion.", "check_against_measurements": {"summary": "Against measurements on dense films and bulk glasses of oxides and oxynitrides, this method's mean error, and its root-mean-square error in a change, were: density 1% low and 5% (45 cases); Young's modulus 18% low and 21% (29 cases); index 1% high and 3% (34 cases); dielectric constant κ 3% low and 37% (76 cases); Tauc gap 13% low and 23% (31 cases, and 1 with no value). Over amorphous materials of all sorts, they were 1% high and 2% for 50 bond lengths, and 1% high and 13% for 53 coordination numbers. No formation energy or thermal conductivity was compared.", "properties": {"density": {"bar": "met", "least_change_taken_as_resolved": "12%"}, "Young's modulus": {"bar": "missed, with an error in a change of 21% (23% among films), against a bar of 11% and 64% for predicting no change", "least_change_taken_as_resolved": "26%"}, "refractive index": {"bar": "missed, with an error in a change of 4.1% among films, against a bar of 3.5% and 19% for predicting no change", "least_change_taken_as_resolved": "7%"}, "dielectric constant κ": {"bar": "missed, with an error in a change of 37% (45% among films), against a bar of 15% and 90% for predicting no change", "least_change_taken_as_resolved": "57%"}, "Tauc gap": {"bar": "missed, with an error in a change of 23%, against a bar of 9% and 39% for predicting no change", "least_change_taken_as_resolved": "26%"}, "mean bond length": {"bar": "missed, with an error in a change of 2.7% among films, against a bar of 2% and 22% for predicting no change", "least_change_taken_as_resolved": "4%"}, "mean coordination number": {"bar": "missed, with an error in a change of 13% (15% among films), against a bar of 10% and 69% for predicting no change", "least_change_taken_as_resolved": "17%"}}}, "atoms_in_the_cell": {"Bi": 2, "O": 65, "Si": 2, "Ti": 29}, "density_g_per_cm3": 4.187, "youngs_modulus_gpa": 112.209, "mean_coordination": 5.576, "mean_bond_length_angstrom": 1.957, "formation_energy_ev_per_atom": -3.178, "static_dielectric_constant": 27.332, "refractive_index": 2.367, "tauc_gap_ev": 4.014, "bulk_modulus_gpa": 93.47, "shear_modulus_gpa": 43.16, "electronic_dielectric_constant": 5.271, "hse06_gap_between_levels_at_gamma_ev": 3.969, "failures": [], "structure_from_the_learned_potential": {"cubic_cell_side_angstrom": 10.463, "positions_angstrom": {"Bi": [[9.82, 0.724, 3.342], [4.531, 9.069, 10.109]], "O": [[1.585, 4.174, 6.515], [7.173, 0.124, 3.596], [1.13, 10.303, 2.677], [10.274, 10.009, 7.809], [6.46, 2.58, 8.166], [8.604, 6.486, 4.287], [2.94, 1.231, 4.903], [3.779, 3.77, 5.523], [4.232, 2.012, 7.179], [6.196, 7.008, 5.928], [0.612, 2.061, 5.568], [7.172, 4.564, 6.998], [8.847, 0.804, 5.806], [3.0, 7.09, 1.842], [6.527, 4.871, 4.547], [1.761, 9.618, 6.081], [9.759, 5.506, 6.298], [0.542, 2.565, 2.94], [0.646, 2.953, 0.109], [3.124, 4.739, 0.701], [7.467, 9.448, 6.76], [5.2, 5.696, 2.27], [0.356, 7.525, 8.082], [8.805, 1.021, 1.406], [2.333, 8.853, 8.901], [0.576, 8.286, 0.691], [4.835, 4.895, 7.747], [3.862, 8.427, 6.612], [2.846, 4.593, 3.094], [0.529, 5.021, 1.524], [9.065, 8.825, 9.602], [3.077, 9.747, 1.256], [5.678, 7.739, 8.468], [8.012, 6.924, 7.594], [8.908, 1.537, 8.744], [3.819, 6.415, 4.614], [3.182, 9.243, 3.676], [6.402, 2.197, 5.515], [9.728, 8.223, 5.813], [7.033, 7.608, 0.993], [0.696, 0.463, 10.137], [5.587, 10.314, 8.605], [5.212, 5.892, 10.071], [0.734, 5.028, 4.318], [1.524, 1.775, 7.882], [4.641, 1.145, 2.783], [1.649, 6.684, 6.007], [3.465, 0.614, 9.61], [5.926, 8.065, 3.502], [8.827, 8.904, 2.312], [6.117, 9.995, 1.17], [2.595, 2.015, 1.285], [7.711, 4.994, 2.157], [6.83, 2.746, 2.818], [5.694, 1.985, 0.222], [3.452, 3.113, 9.271], [9.345, 3.128, 7.043], [2.404, 5.898, 8.606], [8.79, 3.65, 4.32], [7.305, 4.992, 9.467], [8.625, 3.289, 10.422], [10.239, 4.841, 8.866], [0.747, 7.658, 3.4], [8.932, 6.231, 0.371], [5.341, 10.125, 5.671]], "Si": [[7.473, 4.049, 3.453], [3.585, 5.596, 1.99]], "Ti": [[0.614, 9.211, 9.453], [8.078, 3.376, 8.479], [6.267, 5.955, 8.291], [10.251, 3.747, 5.414], [5.426, 3.336, 6.515], [10.055, 1.303, 7.092], [2.52, 5.152, 5.012], [3.717, 4.928, 9.379], [9.043, 8.539, 7.407], [2.531, 2.381, 6.309], [1.853, 8.471, 2.251], [9.638, 1.651, 10.45], [6.139, 1.362, 1.869], [6.843, 5.822, 0.783], [1.559, 3.546, 1.917], [5.496, 6.456, 4.127], [7.038, 0.498, 5.392], [10.347, 6.806, 4.726], [0.802, 5.722, 7.695], [2.098, 8.247, 7.099], [2.917, 0.611, 2.45], [9.133, 7.991, 0.723], [5.779, 8.639, 6.886], [6.994, 9.032, 2.441], [5.058, 1.539, 9.005], [7.903, 5.956, 5.936], [9.886, 4.659, 0.18], [3.447, 9.929, 5.25], [2.159, 1.837, 9.724]]}}, "structure_relaxed_by_dft": {"cubic_cell_side_angstrom": 10.48, "positions_angstrom": {"Bi": [[9.622, 0.561, 3.3], [4.192, 9.176, 10.378]], "O": [[1.56, 4.082, 6.436], [7.087, 0.179, 3.576], [1.144, 10.35, 2.952], [10.276, 9.973, 7.768], [6.439, 2.684, 8.283], [8.696, 6.347, 4.179], [2.937, 1.05, 4.99], [3.81, 3.728, 5.465], [4.246, 2.047, 7.188], [6.327, 6.951, 5.879], [0.613, 1.95, 5.484], [7.249, 4.608, 7.037], [8.89, 0.624, 5.665], [3.135, 7.34, 1.616], [6.685, 4.852, 4.401], [1.793, 9.395, 6.201], [9.809, 5.423, 6.245], [1.495, 2.53, 3.174], [0.569, 2.977, 10.456], [2.952, 4.892, 0.627], [7.473, 9.487, 6.865], [5.182, 5.744, 2.193], [0.318, 7.464, 8.097], [8.918, 0.994, 1.284], [2.318, 8.727, 9.02], [0.622, 8.623, 0.782], [4.895, 4.924, 7.743], [3.966, 8.394, 6.814], [2.797, 4.898, 2.994], [0.041, 4.466, 1.801], [9.122, 8.822, 9.669], [2.984, 10.011, 1.433], [5.857, 7.742, 8.562], [8.102, 6.888, 7.624], [8.956, 1.533, 8.574], [3.903, 6.354, 4.745], [3.216, 8.985, 3.836], [6.502, 2.186, 5.624], [9.621, 8.094, 5.768], [7.238, 7.586, 1.098], [0.721, 0.501, 10.017], [5.567, 10.401, 8.645], [5.113, 5.902, 10.071], [0.75, 5.001, 4.277], [1.524, 1.764, 7.802], [4.454, 1.358, 2.903], [1.639, 6.612, 6.001], [3.433, 0.626, 9.561], [5.917, 8.056, 3.491], [8.862, 9.052, 2.489], [5.985, 10.016, 1.29], [2.609, 2.131, 1.085], [7.823, 4.914, 1.893], [6.84, 2.75, 2.75], [5.577, 1.971, 0.307], [3.488, 3.139, 9.259], [9.313, 3.025, 6.823], [2.314, 5.825, 8.48], [8.963, 3.502, 4.049], [7.447, 5.304, 9.708], [8.453, 3.168, 10.274], [9.951, 4.699, 8.814], [0.78, 7.59, 3.308], [9.628, 6.423, 0.422], [5.333, 10.151, 5.736]], "Si": [[7.624, 4.038, 3.291], [3.565, 5.799, 1.851]], "Ti": [[0.584, 9.209, 9.458], [8.207, 3.37, 8.35], [6.385, 6.017, 8.347], [10.319, 3.662, 5.316], [5.408, 3.35, 6.543], [10.083, 1.208, 6.964], [2.532, 5.141, 4.99], [3.678, 4.955, 9.267], [9.061, 8.502, 7.384], [2.526, 2.341, 6.268], [1.974, 8.661, 2.418], [9.651, 1.66, 10.321], [5.962, 1.363, 2.009], [6.617, 5.9, 0.835], [1.663, 3.668, 1.797], [5.578, 6.451, 4.255], [7.014, 0.479, 5.416], [10.413, 6.747, 4.639], [0.575, 5.644, 7.716], [2.217, 8.022, 7.206], [2.645, 1.075, 2.642], [9.287, 8.097, 0.829], [5.731, 9.111, 7.367], [6.959, 9.031, 2.459], [5.034, 1.696, 9.099], [7.949, 6.009, 5.894], [9.558, 4.638, 0.291], [3.45, 9.782, 5.36], [2.093, 1.844, 9.665]]}}, "run_times": ["melt and quench on the learned potential PET-MAD-S 1.6 (with VASP's single points, to correct its pressure), 6 runs (98 to 103 atoms): 4,069 to 7,857 s each on 4 vCPUs (AMD EPYC, Intel Xeon).", "r²SCAN+rVV10 relaxation in VASP, 6 runs (98 to 103 atoms): 692 to 10,672 s each on 16 vCPUs (AMD EPYC, Intel Xeon).", "r²SCAN response to a field in VASP, 4 runs (98 to 103 atoms): 979 to 1,977 s each on 16 vCPUs (AMD EPYC, Intel Xeon).", "r²SCAN+rVV10 force constants in VASP, 4 runs (98 to 103 atoms): 722 to 2,069 s each on 16 vCPUs (AMD EPYC, Intel Xeon).", "r²SCAN+rVV10 elastic constants in VASP, with no result, 2 runs: 2,511 to 2,855 s each on 16 vCPUs (AMD EPYC, Intel Xeon).", "HSE06 levels in VASP, 4 runs (98 to 103 atoms): 300 to 386 s each on 16 vCPUs (AMD EPYC, Intel Xeon).", "r²SCAN optical spectrum in VASP, 4 runs (98 to 103 atoms): 682 to 1,045 s each on 16 vCPUs (AMD EPYC, Intel Xeon).", "r²SCAN response to a field in VASP (again, by damped steps, as the Born charges had missed their sum rule) (103 atoms): 4,077 s on 16 vCPUs (AMD EPYC).", "r²SCAN+rVV10 elastic constants in VASP, 4 runs (98 to 103 atoms): 2,301 to 5,326 s each on 16 vCPUs (AMD EPYC)."]}